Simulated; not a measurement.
{"formula": "Sc2VPt9", "space_group": "P4/mmm", "property": "magnetic ordering temperature, exchange couplings and magnons", "method": {"name": "r²SCAN linear response, with a classical Monte Carlo", "program": "The DFT code and UppASD 6.0.2"}, "notes": ["The spins are turned slightly, with all the electrons free to relax, and the energy is mapped on E = −Σ J e·e over pairs of unit vectors, so a positive J favours parallel spins.", "The Curie–Weiss temperature is much rougher than an ordering temperature, and can have the wrong sign where couplings compete.", "A coupling's neighbours are the number of such pairs that an atom of its first site has, on average.", "The values leave out spin–orbit coupling.", "The remaining notes are on the crystal's structure and ground state.", "r²SCAN can give a metal moments that are too large, or that the real one lacks, and can choose the wrong order."], "caution": "Some of these results are doubtful; see the notes after them.", "values": {"curie_temperature_K": 180, "mean_field_temperature_K": 362, "curie_weiss_temperature_K": 362, "model_keeps_the_order": true, "magnon_bandwidth_meV": 310, "mean_spins_with_what_they_induce_μB": {"V": 0.97}, "chief_couplings": [{"pair": "V–V", "distance_Å": 3.94, "neighbours": 4, "J_meV": 14.2}, {"pair": "V–V", "distance_Å": 5.58, "neighbours": 4, "J_meV": 10.8}, {"pair": "V–V", "distance_Å": 7.89, "neighbours": 4, "J_meV": -0.6}, {"pair": "V–V", "distance_Å": 11.15, "neighbours": 4, "J_meV": -1.8}, {"pair": "V–V", "distance_Å": 14.27, "neighbours": 8, "J_meV": -0.13}]}, "structure": {"cell": {"a": 3.943, "c": 11.896}, "sites": [["Sc", "2g", 0, 0, 0.3333], ["V", "1a", 0, 0, 0], ["Pt", "1c", 0.5, 0.5, 0], ["Pt", "2e", 0, 0.5, 0.5], ["Pt", "2h", 0.5, 0.5, 0.3302], ["Pt", "4i", 0, 0.5, 0.1599]], "relaxed_in": "r²SCAN", "starting_structure": "a calculated one from the Alexandria database"}, "ground_state": {"method": "r²SCAN", "program": "dft", "energy_above_hull_meV_per_atom": 0, "magnetic_order": "ferromagnetic", "kind_of_order_is_decided_in_this_method": false}, "notes_on_the_results": {"notes": ["In this calculation it is a metal.", "All of one atom's couplings add up to: V +93.5 meV. The model fades them out between 12 and 24 Å, and each sum is of the faded ones, though the chief couplings are given whole.", "In the model this order is stable against every small turn, so no spiral, canting or other order lies lower.", "In one direction its order has next to no stiffness, since its layers or chains are hardly coupled or since couplings cancel, and a lone layer or chain of such spins never quite orders. So the Monte Carlo's figure is only an estimate: the temperature at which the order spreads across the finite sample that was simulated, or across one of its layers. Whether and where the real crystal orders would depend on its anisotropy and on quantum fluctuations, which are left out.", "The magnons are from linear spin-wave theory without anisotropy, and the stiffness D of ħω = Dq² is 243 meV Å², the geometric mean of three principal values that run from 16 to 940. That is an exchange stiffness A of 0.51 pJ/m. But the long waves depend too much on distant couplings for that to be given as a value. The higher magnons would be broadened by the electrons' spin flips. The model holds these small moments at a fixed size, so its magnons may be far off.", "The response is on a k-mesh of 486 points, with a smearing of 0.1 eV.", "Moments this small change their size as they turn, which the model leaves out, so the temperatures may be wrong by a factor of two or more.", "A metal's distant couplings converge slowly. In our test on 142 metals of up to 16 atoms, by the force theorem, a k-mesh 1.5 times as fine, with the couplings faded out by 36 Å, changed the mean-field temperature by a median 1%. It changed those stiffnesses and magnon speeds that we would give as values by a median 3%, and one in ten by over 14%, and it reversed the order's stability against small turns in 9 of the metals.", "The remaining notes are on the crystal's structure and ground state.", "The magnetic order is undecided, since the lowest states are too close to rank with confidence."]}, "run_times": {"this_property": ["r²SCAN single point (12 atoms, 100 k-points, spin-polarised, light settings): 10 s on 4 vCPUs (AMD EPYC).", "r²SCAN single point with exchange couplings (12 atoms, 486 k-points, spin-polarised): 7.3 min on 8 vCPUs (Intel Xeon).", "UppASD, classical Heisenberg Monte Carlo temperature scan with the model's ground state and spin waves (1 spin and 150 couplings per cell, supercells of some thousands of spins): 3.6 min on 2 vCPUs (AMD EPYC).", "Together these used 67 vCPU-minutes."]}}